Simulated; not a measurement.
{"formula": "SnH2I2", "space_group": "C2/m", "property": "spin–orbit splittings at the band edges", "method": {"name": "r²SCAN with spin–orbit coupling", "program": "dft", "known_error": "In our tests on 11 semiconductors with no atom heavier than tellurium, r²SCAN's split-off energies were typically 5% under the measured ones (in Carrier and Wei, arXiv:cond-mat/0403409), while its gaps are usually too narrow, and its spin splittings have had only one test against measurement (Sakano et al., arXiv:1205.3005)."}, "notes": ["The bands, and so the gap, were made self-consistent with spin–orbit coupling, with no atom moved.", "The crystal has an inversion, which with time reversal keeps every level twofold, so no band's spins are split.", "Coordinates of k are in the reciprocal axes of the conventional cell.", "The remaining notes are on the crystal's structure and ground state.", "The gap in r²SCAN+rVV10 is typically 20 to 30% too narrow, by our tests."], "values": {"r²SCAN_gap_without_the_coupling_eV": 1.78, "r²SCAN_gap_with_the_coupling_eV": 1.71, "valence_top_at": "near k = (0.19, 0, 0.1)", "conduction_bottom_at": "zone-boundary point k = (0, 1, 0)", "valence_spin_splitting_meV": 0, "valence_spin_splitting_coefficient_α_eV_Å": 0, "conduction_spin_splitting_meV": 0, "conduction_spin_splitting_coefficient_α_eV_Å": 0}, "structure": {"cell": {"a": 7.65, "b": 11.916, "c": 7.613, "beta": 112.3}, "sites": [["Sn", "4g", 0, 0.1615, 0], ["H", "4i", 0.3262, 0, 0.3428], ["H", "4i", 0.3769, 0, 0.276], ["I", "8j", 0.2492, 0.1757, 0.7482]], "relaxed_in": "r²SCAN+rVV10", "starting_structure": "a calculated one from the Open Quantum Materials Database"}, "ground_state": {"method": "r²SCAN+rVV10", "program": "dft", "energy_above_hull_meV_per_atom": 65, "magnetic_order": "none"}, "notes_on_the_results": {"notes": ["Without the coupling, neither edge is a threefold level that lies clear of the other bands, so no split-off energy is given."]}, "run_times": {"this_property": ["r²SCAN single point, 2 runs (10 atoms): 9 s (30 k-points) and 17 s (135 k-points) on 4 vCPUs (Intel Xeon).", "r²SCAN single point with band energies (10 atoms, 30 k-points, bands at 78 k-points): 14 s on 16 vCPUs (Intel Xeon).", "r²SCAN single point with band energies, 2 runs (10 atoms, 30 k-points): 12 s (bands at 50 k-points) and 14 s (bands at 20 k-points) on 4 vCPUs (Intel Xeon).", "r²SCAN+SOC single point with band energies (10 atoms, 30 k-points, with a search for the band edges over many further k-points): 15 s on 16 vCPUs (Intel Xeon).", "Together these used 11 vCPU-minutes."]}}